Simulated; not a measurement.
{"property": "binding of a point defect to a dislocation", "host": "CdTe", "host_structure": "zinc-blende", "dislocation": "30° Shockley partial", "burgers_vector": "1/6⟨112⟩, 2.68 Å long", "line": "⟨110⟩", "glide_plane": "{111}", "core": "Cd core", "form": "glide set, unreconstructed", "defect": "Cd vacancy", "series": ["Substitutes for Cd, and its vacancy, at the 30° Shockley partial (Cd core) in CdTe, by defect", "Cd vacancy at the dislocations of CdTe, by dislocation"], "definition": "The defect's energy in the perfect crystal less that at its best place found at the core, each over the same cell without it, so that a positive value means attraction. The defect is defined by the atoms added and removed, and may take any shape. The main value has the Fermi level at the middle of each method's own gap, and on each side the charge that HSE06 makes stable there, among those found. The cores' own bands keep their filling.", "cell": "A periodic cell of 576 atoms, 18.5 Å long along the line, has two straight dislocations of opposite sign, joined by a ribbon of intrinsic stacking fault. Each lies 22 Å from the nearest other, and the cell was strained to cancel its mean stress, except along the line. The two cores are chemically unlike, and can carry opposite charges, which shifts each one's electrostatic potential. One dislocation takes the defect.", "method": "Plane-wave PAW DFT in our DFT code, at 0 K, with no vibrations or spin–orbit coupling. Every run has a cutoff of 330 eV (the middle of its fade, and below the program's default for many elements), with our DFT code's larger frozen core for Cd and Te, and Gaussian smearing of 0.01 eV. r²SCAN relaxed the structures, at its own lattice. The values in HSE06 and a dielectric-dependent r²SCAN hybrid (13.3% exact exchange, which is 1/ε∞ in r²SCAN) are single points on those. Each supercell's energy follows our DFT code's search for lower electronic states, magnetic ones included. The reference is a perfect supercell of 576 atoms with the same length along the line. Forces are under 0.02 eV/Å, at the k-point (¼, ¼, ¼). Charged cells have Kumagai and Oba's correction, with r²SCAN's static permittivity (a mean of 10.7), and the two cells are aligned by the potential at the atoms farthest from the cores. A charge counts only where our own test finds its carriers bound to the defect, and not spread through the cell or along a core. A carrier that only a hybrid's own relaxation would trap is missed.", "search": "At the core the learned potential PET-MAD made 56 relaxations, from unlike sites and from random leaps. At each charge of the main search another learned potential relaxed 35 starts. In 64 more in all, a neighbour had filled the vacancy. DFT relaxed 15 structures: the lowest of those and some sites picked for their strain or bonding, and at other charges its own lowest and some with a bond opened. The perfect crystal was searched likewise, with 13 in DFT.", "known_errors": "This kind of calculation missed its small check against measurements. In Si, r²SCAN binds neutral O 44% and neutral B 90% more strongly than measured, and neutral Au 53% more weakly, though measurements average over sites. A weaker check of sites, mostly against images of nitride alloys, passed with 9 of 10: in eight cases in GaN, AlN and diamond (four from one experiment) r²SCAN puts the solute on the observed side of the core, as its size alone would, and in GaN it picks the dislocation that gathers more Al, but not the one that gathers more Mg. Binding energies in other hosts, and the charge levels, are unchecked. In 15 repeats, a cell with 1.8 times the atoms changed r²SCAN's binding by 0.025 eV (3%) on average, and by up to 0.08 eV (20%) for a charged dopant in GaAs. In 5, a longer line changed it by 0.016 eV (1%) on average. In 29 random cases, two searches from different seeds, one twice as wide and neither with exchanges of atoms, gave main values within 0.05 eV in 25. For a vacancy and an interstitial in SiC they differed by 0.6 and 0.7 eV (19 and 66%). In 6 cases the energy at some charge differed by over 0.1 eV, so the other charges and the levels are less sure. On 67 bindings in 14 semiconductors, r²SCAN in VASP differed by 0.024 eV (2%) on average, and at most by 0.18 eV (43%), for Cu in InP. That leaves out five in which VASP ended in another spin state, and those in which it gave no value. In 58 tests of r²SCAN, PBEsol and RPBE on small cells, these settings gave forces within 0.5% of those at 600 eV with the default cores.", "doubts": ["A charged defect's binding here includes the electrostatic potential of a charged line, which depends on the distance to the other core, and in a real crystal on its screening."], "charge": {"at_the_core": -2, "in_the_perfect_crystal": -2}, "binding_energy_eV": {"r²SCAN": 1.33, "HSE06": 1.37, "dielectric-dependent r²SCAN hybrid": 1.4}, "agreement": "All find attraction. They span 0.07 eV, or 5% of their mean size.", "by_charge": {"+2": {"r²SCAN at the core": "leaves holes in a band", "r²SCAN in the perfect crystal": "1 Te + 3 Cd at 3.54–3.57 Å from the defect's middle, 0.0 μB"}, "0": {"r²SCAN at the core": "3 Te at 1.86–2.48 Å from the defect's middle, 0.0 μB, but not stable while the clean core is neutral, so the core itself may hold these carriers", "r²SCAN in the perfect crystal": "4 Te at 2.18–2.62 Å from the defect's middle, 0.0 μB"}, "−1": {"r²SCAN at the core": "leaves holes in a band", "r²SCAN in the perfect crystal": "4 Te at 2.54–2.59 Å from the defect's middle, 1.0 μB"}, "−2": {"r²SCAN at the core": "3 Te at 2.35–2.39 Å from the defect's middle, 0.0 μB", "r²SCAN in the perfect crystal": "4 Te at 2.55 Å from the defect's middle, 0.0 μB", "binding_eV": {"r²SCAN": 1.33, "HSE06": 1.37}}}, "charge_levels": {"about": "Transitions between the charges that count, in eV above the perfect crystal's valence edge, so with no shallow, hydrogen-like ones. HSE06 has only the charges that r²SCAN makes stable in or near its gap, at the core or in the crystal. The core's are given only within the window in which the clean core stays neutral, as judged by the clean array's bands and by opening or forming a bond to trap two carriers, with like trials of one.", "r²SCAN": {"crystal's_gap": 1.17, "in_the_perfect_crystal": {"+2/0": 0.05, "0/−1": 0.14, "−1/−2": 0.3}, "window": [0.36, 1.12], "at_the_core": "none found", "binding_eV_with_the_Fermi_level_at_the_window's_ends": [1.33, 1.33]}, "HSE06": {"crystal's_gap": 1.52, "in_the_perfect_crystal": {"+2/0": 0.34, "0/−2": 0.54}, "window": [0.38, 1.46], "at_the_core": "none found", "binding_eV_with_the_Fermi_level_at_the_window's_ends": [1.05, 1.37]}}, "by_place": {"about": "r²SCAN's binding at each unlike place that it relaxed, with the charge −2 there and in the perfect crystal.", "columns": ["x from the core's middle (Å)", "y", "the clean site's volume (% over the crystal's)", "nearest atoms", "binding (eV)"], "rows": [[0.0, 0.1, 15.4, "3 Te at 2.35–2.39 Å from the defect's middle", 1.33], [3.7, -0.1, -1.5, "3 Te + 1 Cd at 2.44–3.09 Å from the defect's middle", 1.02], [3.8, -0.1, -1.5, "4 Te at 2.43–2.81 Å from the defect's middle", 0.75], [-2.0, -4.0, 2.8, "4 Te at 2.48–2.75 Å from the defect's middle", 0.7], [-11.4, -11.5, 0.0, "4 Te at 2.54–2.55 Å from the defect's middle", 0.01, "between the dislocations"]]}, "structures_in_r²SCAN": {"about": "Of the main states. Atoms are given in Å from the middle of the defect, with z along the line, and at the core y normal to {111}. The crystal's nearest neighbours are 2.84 Å apart.", "clean_core": {"period_ang": 4.64, "in_9.27_ang_of_line": {"rings_of_3_4_5_or_7_atoms": {}, "atoms_without_their_four_usual_neighbours": {"Cd bonded to 3 Te": 2}}, "shortest_and_longest_bonds_ang": {"Cd–Te": [2.75, 2.91]}, "least_and_greatest_bond_angle_deg": [93, 125]}, "at_the_core": {"ang_from_the_core's_middle": 0.1, "side": "level with its middle", "clean_site's_Voronoi_volume_percent_over_the_crystal's": 15.4, "clean_site's_neighbours": {"Te": 3}, "electron's_potential_energy_at_the_clean_site_over_the_far_atoms'_eV": -0.72, "nearest_atoms": "3 Te at 2.35–2.39 Å from the defect's middle", "ang_off_its_site": 0.0, "host_atoms_that_moved_over_0.3_bonds": 0, "moment_added_to_the_cell_muB": 0.0, "charge_correction_eV": 0.24, "atoms": ["Te 0.02 2.35 0.05", "Te -1.97 -1.08 0.74", "Te 1.98 -1.10 -0.76", "Cd -3.53 -0.26 -1.45", "Cd 3.54 -0.27 1.43", "Cd -1.28 3.61 -2.04", "Cd 2.50 3.56 -0.23", "Cd -1.28 3.58 2.17", "Cd -2.08 -3.87 0.89", "Cd 0.05 -0.01 -4.48", "Cd -0.05 -0.02 4.50", "Cd 2.13 -3.89 -0.98", "Cd -3.71 -0.33 2.77", "Cd 3.72 -0.34 -2.79", "Te 2.35 -1.24 3.92", "Te -2.35 -1.24 -3.93", "Te -3.90 2.53 -1.99", "Te 3.92 2.52 2.02"]}, "in_the_perfect_crystal": {"nearest_atoms": "4 Te at 2.55 Å from the defect's middle", "ang_off_its_site": 0.0, "host_atoms_that_moved_over_0.3_bonds": 0, "moment_added_to_the_cell_muB": 0.0, "charge_correction_eV": 0.24, "atoms": ["Te 1.20 -0.84 -2.08", "Te 1.20 -0.85 2.08", "Te 0.00 2.55 0.00", "Te -2.41 -0.85 0.01", "Cd 1.34 -3.60 -2.32", "Cd -2.68 -3.61 0.00", "Cd 2.51 3.73 0.00", "Cd -3.93 -0.06 -2.17", "Cd 3.84 -0.06 2.32", "Cd -1.25 3.73 2.18", "Cd -1.26 3.73 -2.18", "Cd 1.34 -3.61 2.33", "Cd 3.85 -0.06 -2.33", "Cd 0.09 -0.06 -4.50", "Cd -3.94 -0.06 2.18", "Cd 0.09 -0.06 4.50"]}}, "run_times": ["r²SCAN relaxation of the host alone in the dipole's cell, with a search for lower electronic states, in our DFT code (576 atoms): 81 s on one H200.", "a search of a defect's sites and shapes, with the learned potential PET-MAD, 2 runs (576 atoms): 144 to 225 s each on 16 vCPUs (AMD EPYC, Intel Xeon).", "r²SCAN relaxation of the defect in the dipole's cell, with a search for lower electronic states, in our DFT code, 15 runs (575 atoms): 68 to 503 s each on one H100.", "relaxations with a learned potential, and not DFT, 15 runs (575 atoms): 2 to 9 s each on one shared H100.", "HSE06 single point of the defect in the dipole's cell, with a search for lower electronic states, in our DFT code, 2 runs (575 atoms): 174 to 180 s each on one H100.", "HSE06 single point of the host alone in the dipole's cell, with a search for lower electronic states, in our DFT code (576 atoms): 143 s on one H200.", "r²SCAN relaxation of carriers that the clean core traps, in the dipole's cell, with a search for lower electronic states, in our DFT code, 2 runs (576 atoms): 77 to 381 s each on one H200.", "r²SCAN relaxation of carriers that the clean core traps, in the dipole's cell, with a search for lower electronic states, in our DFT code, 4 runs (576 atoms): 81 to 231 s each on one H100.", "dielectric-dependent r²SCAN hybrid single point of the defect in the dipole's cell, with a search for lower electronic states, in our DFT code (575 atoms): 246 s on one H100.", "dielectric-dependent r²SCAN hybrid single point of the host alone in the dipole's cell, with a search for lower electronic states, in our DFT code (576 atoms): 204 s on one H200.", "r²SCAN relaxation of the host alone in the perfect supercell, with a search for lower electronic states, in our DFT code (576 atoms): 61 s on one H100.", "r²SCAN relaxation of the defect in the perfect supercell, with a search for lower electronic states, in our DFT code, 13 runs (575 atoms): 65 to 539 s each on one H100.", "HSE06 single point of the defect in the perfect supercell, with a search for lower electronic states, in our DFT code, 4 runs (575 atoms): 174 to 282 s each on one H100.", "HSE06 single point of the host alone in the perfect supercell, with a search for lower electronic states, in our DFT code (576 atoms): 135 s on one H200.", "dielectric-dependent r²SCAN hybrid single point of the defect in the perfect supercell, with a search for lower electronic states, in our DFT code (575 atoms): 250 s on one H100.", "dielectric-dependent r²SCAN hybrid single point of the host alone in the perfect supercell, with a search for lower electronic states, in our DFT code (576 atoms): 201 s on one H200."]}